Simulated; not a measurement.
{"formula": "La6CoIn2Ga", "space_group": "R-3", "property": "relaxed structure and formation energy", "method": {"name": "r²SCAN", "program": "dft", "known_error": "On magnetic metals in our tests, it missed measured formation enthalpies by 0.08 eV per atom and volumes by 2% on average. Its competing phases and elements may have used any of our builds. Put on one zero, their energies agreed within 0.13 meV per atom in nine of ten, but about one magnetic run in fifty ended in another state."}, "notes": ["A learned potential took the relaxation's first steps, and DFT finished it. No distortion of lower symmetry was looked for, except any that an order of spins or orbitals brings, so the crystal may be unstable against one.", "The hull is built from a list of measured and predicted phases of these elements, in the same method. Most of those were relaxed by a learned potential and then loosely by DFT, which in a few left the potential's cell as it was.", "In our tests the cohesive energies of 22 transition metals missed by 0.4 eV per atom on average, and a compound carries its elements' errors in proportion.", "The states at the Fermi level are averaged over about 0.1 eV.", "Our list of phases has no other structure of this formula, so none was compared.", "r²SCAN puts the magnetic metals Cr, Fe and Co too low in energy beside many of their compounds, so one that has been made can seem unstable, most of all where that element is among its competing phases. In our tests, the formation energies of CoSb, Co₂P, Zr₂Co, HfCo₂, FeGe, FeSi and Cr₃Si lay about 0.1 to 0.2 eV per atom above measured ones, but those of Pt's alloys with Cr or Fe (CrPt₃, FePt, FePt₃ and Fe₃Pt) lay about as far below.", "r²SCAN can give a metal moments that are too large, or that the real one lacks, and can choose the wrong order."], "caution": "Some of these results are doubtful; see the notes after them.", "structure": {"cell": {"a": 9.096, "c": 12.25}, "sites": [["La", "18f", 0.0031, 0.3649, 0.7377], ["Co", "3a", 0, 0, 0], ["In", "6c", 0, 0, 0.2248], ["Ga", "3b", 0, 0, 0.5]], "relaxed_in": "r²SCAN", "before_relaxation": {"source": "a calculated one from the Alexandria database", "space_group": "R-3", "cell": {"a": 9.054, "c": 12.194}, "sites": [["La", "18f", 0.0113, 0.3729, 0.7364], ["Co", "3a", 0, 0, 0], ["In", "6c", 0, 0, 0.2307], ["Ga", "3b", 0, 0, 0.5]]}}, "values": {"formation_energy_eV_per_atom": -0.375, "energy_above_hull_meV_per_atom": 85, "cohesive_energy_eV_per_atom": 3.97, "band_gap_eV": 0.0, "states_at_fermi_level_per_eV_per_atom": 0.69, "unenhanced_sommerfeld_coefficient_mJ_per_K2_per_mol_of_atoms": 1.63, "density_g_per_cm3": 6.76, "volume_Å3_per_atom": 29.26, "magnetic_order": "antiferromagnetic", "kind_of_order_is_decided_in_this_method": true, "net_moment_μB_per_formula_unit": 0.0, "dimensions_of_bonding": 3, "is_polar": false, "nearest_neighbours_Å": {"Co–In": 2.75, "La–Co": 3.01, "La–Ga": 3.15}, "neighbours": {"La": "1 Co at 3.01 Å, 1 Ga at 3.15 Å, 3 In (1 at 3.34, 1 at 3.44 and 1 at 3.66 Å) and 5 La (2 at 3.37, 2 at 3.75 and 1 at 3.80 Å)", "Co": "2 In at 2.75 Å and 6 La at 3.01 Å", "In": "1 Co at 2.75 Å, 9 La (3 at 3.34, 3 at 3.44 and 3 at 3.66 Å) and 1 Ga at 3.37 Å", "Ga": "6 La at 3.15 Å and 2 In at 3.37 Å"}, "lowest_mixture_of_other_formulas": [{"formula": "La8CoIn3", "space_group": "P6_3mc", "share_of_atoms": 0.667, "formation_energy_eV_per_atom": -0.41, "structure_is_by_analogy": true}, {"formula": "LaGa", "space_group": "Cmcm", "share_of_atoms": 0.2, "formation_energy_eV_per_atom": -0.69, "structure_is_from": "the Materials Project"}, {"formula": "La5In3", "space_group": "I4/mcm", "share_of_atoms": 0.089, "formation_energy_eV_per_atom": -0.547, "structure_is_by_analogy": true}, {"formula": "Co", "share_of_atoms": 0.044}], "energy_above_that_mixture_meV_per_atom": 85}, "repeats": [{"of": "relaxation and ground state", "report": ["It gave no result. It was stopped before it finished."], "run_times": {"this_calculation": ["The learned potential PET-OMat, finite-difference Hessian to precondition DFT's relaxation, 2 runs: 8 s (10 atoms) and 13 s (20 atoms) on 4 vCPUs (AMD EPYC)."]}}], "notes_on_the_results": {"notes": ["The formation energy is relative to double hcp La, ferromagnetic fcc Co (lower in r²SCAN than its usual form), tetragonal In and α-Ga.", "In its magnetic order, a distortion strains the crystal by up to 0.2%, which is averaged out in the structure that is given."]}, "run_times": {"relaxation_and_ground_state": ["The learned potential PET-OMat, first guess at the structure, which DFT may not use (10 atoms): 8 s on 4 vCPUs (AMD EPYC).", "r²SCAN single point, 2 runs (10 atoms): 16 s (32 k-points, spin-polarised) and 16 s (175 k-points, light settings) on 4 vCPUs (AMD EPYC).", "r²SCAN single point, 10 runs (spin-polarised): from 10 s (10 atoms, 196 k-points, light settings) to 94 s (20 atoms, 200 k-points) on 16 vCPUs (AMD EPYC), summing to 5.4 min.", "r²SCAN relaxation, 2 runs (spin-polarised, 6 steps): 26 s (10 atoms, 128 k-points) and 3.1 min (20 atoms, 200 k-points) on 16 vCPUs (AMD EPYC).", "r²SCAN single point with band energies (20 atoms, 200 k-points, bands at 224 k-points, spin-polarised): 5.2 min on 16 vCPUs (AMD EPYC).", "Together these used 3.8 vCPU-hours."]}}